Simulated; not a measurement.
{"formula": "Ba8Sn2P", "space_group": "C2/m", "property": "orbital make-up of the electronic states", "method": {"name": "r²SCAN, with Löwdin's projections of the states", "program": "our DFT code", "known_error": "In our tests on 61 crystals, our DFT code and VASP agreed within 0.05 eV on a centre and 1 point on a share nine times in ten, but another choice of orbitals often changes a share by 10 to 60% of itself, and typically moves a centre by 0.1 eV, or by 0.3 for an early metal's d and 0.7 for a metal's p."}, "notes": ["Our DFT code projects the states on free atoms' orbitals, made orthogonal by Löwdin's method, and our own script averages over energy, so counts and shares are approximate.", "A shell's centre is the mean energy of the middle 80% of its filled states, over all its element's atoms, and its marks are the means around their 10% and 90% points. Its count includes its share of the bonds, so a formally empty shell has one too.", "Energies are from the Fermi level, and states are counted down to −17 eV. A shell may have gaps between its marks, so its centre is a mean and needn't be a level. Weight in a distant band can pull a mark far out, and the centre too.", "Densities of states are of both spins, and are converged to about 5%, except beside narrow peaks and in dips. Those at the Fermi level are averaged over about 0.1 eV, so beside a steep edge they take in its tail.", "The rest of the states lies in shells that aren't named, such as most elements' outer s, or in no orbital, as between the atoms. Most metals' empty p shells aren't projected on, so their neighbours' counts and shares take in part of that weight.", "The empty d shell of Ba is projected on for the shares, and not for the counts.", "The d shell of Ba is wide enough to take in part of the neighbours' states, so its weight at the Fermi level can be too high.", "These states are calculated without spin–orbit coupling, which would split Ba 5p and Sn 5p."], "caution": "The crystal's structure or ground state is in some doubt; see the notes after the results.", "values": {"filled_shells": {"Ba 5p": {"electrons_per_atom": 6.0, "centre_eV": -14.44, "lower_mark_eV": -14.8, "upper_mark_eV": -14.1}, "Sn 5s": {"electrons_per_atom": 1.7, "centre_eV": -6.52, "lower_mark_eV": -6.6, "upper_mark_eV": -6.1}, "Sn 5p": {"electrons_per_atom": 4.3, "centre_eV": -1.17, "lower_mark_eV": -2.0, "upper_mark_eV": -0.6}, "P 3p": {"electrons_per_atom": 4.9, "centre_eV": -2.16, "lower_mark_eV": -2.5, "upper_mark_eV": -1.3}}, "states_at_the_fermi_level_per_eV_per_atom": 0.39, "mean_states_per_eV_per_atom_in_ranges_from_the_fermi_level": {"−1.5 to 0 eV": 0.83, "−0.3 to 0 eV": 0.66, "0 to 0.3 eV": 0.26, "0 to 1.5 eV": 1.04}, "shares_at_the_fermi_level_percent": {"Ba 5d": 73, "Sn 5p": 13, "P 3p": 2, "Sn 5s": 1, "the rest": 12}, "states_at_the_fermi_level_per_eV_per_atom_of_its_element": {"Ba 5d": 0.39, "Sn 5s": 0.016, "Sn 5p": 0.28, "P 3p": 0.069}}, "structure": {"cell": {"a": 23.098, "b": 5.582, "c": 7.862, "beta": 105.66}, "sites": [["Ba", "4i", 0.0902, 0, 0.4177], ["Ba", "4i", 0.1553, 0, 0.9815], ["Ba", "4i", 0.2731, 0, 0.6841], ["Ba", "4i", 0.4681, 0, 0.1839], ["Sn", "4i", 0.323, 0, 0.2753], ["P", "2a", 0, 0, 0]], "relaxed_in": "r²SCAN", "starting_structure": "a calculated one from the Alexandria database"}, "ground_state": {"method": "r²SCAN", "program": "our DFT code", "energy_above_hull_meV_per_atom": 65, "magnetic_order": "antiferromagnetic", "kind_of_order_is_decided_in_this_method": false}, "notes_on_the_results": {"notes": ["Within 1.5 eV of the Fermi level the density of states, per eV and atom and averaged over about 0.1 eV, is highest (1.60) at +1.45 eV. Within 1.5 eV of the Fermi level it is lowest (0.24) at +0.15 eV.", "The remaining notes are on the crystal's structure and ground state.", "The magnetic order is undecided, since the lowest states are too close to rank with confidence. DFT often gives a metal weak moments that the real one lacks, so this one's may not be real."]}, "run_times": {"this_property": ["Our DFT code, r²SCAN single point with density of states, 4 runs (22 atoms, 105 k-points, 324-point k-mesh for the density of states, spin-polarised): 12 to 25 min each on 16 vCPUs (AMD EPYC), summing to 76 min.", "Of these, the runs added for the analysis of the shells (methods run: r²SCAN) used 11 vCPU-hours.", "Of these, the runs added for the analysis of the Fermi level (methods run: r²SCAN) used 9.6 vCPU-hours.", "A calculation may also rest on runs that weren't added for it."]}}